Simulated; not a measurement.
{"material": "amorphous SiO₂/largely crystalline HfO₂ with an oxide layer of 75% Sc and 25% Mg", "family": "dipole layers between amorphous silica and largely crystalline hafnia", "design": {"dopant": "Mg", "codopant": "Sc", "share": 75}, "added_cations_1e14_per_cm2": {"Mg": 1.81, "Sc": 5.44}, "method": "Learned potentials made this structure. NEP89 quenched the two films, and PET-MAD relaxed them, and then, with every mass set to 25 u, melted the middle of the stack at 5000 K, held it at 3200 K for 4.5 ps, cooled it to 1400 K in 9 ps and then to 100 K, and relaxed it. r²SCAN at 500 eV (PAW, Γ point, dipole correction) then relaxed it for up to 12 steps, towards 0.12 eV/Å. Atoms tagged 0 stayed where the potentials put them, and those tagged 2 moved as one body. The undoped stacks' and crystalline oxides' values were calculated beforehand in the DFT code, with the same PAW files. A threshold shift is the vacuum step of a blank, which is the same stack with a layer of HfO₂, less this stack's.", "check_against_measurements": "This method missed its check: for six elements, differences between mean shifts were 0.32 V off, where 0.25 was allowed and predicting no change gives 0.44. That supports a large change's direction, and not its size. The other quantities are unchecked. Measured with Sc alone, in other stacks: −0.05 V for a whole film of its oxide, with fixed charge taken out (Adachi et al., ECS Transactions 11(4), 157, 2007).", "limits": "There is no silicon channel, gate metal or fixed charge, and the layer was put at the interface by hand. The potentials have no explicit long-range electrostatics. PET-MAD's energies favour large dipoles more than r²SCAN's do, so it probably exaggerates differences between layers. The slab's free faces can set its gap. The melt's height is fixed by an assumed volume for each oxide, which the added thickness mostly repeats.", "note": "This is one small glass. Its step scatters from glass to glass by 0.6 to 1.2 V, depending on the layer, so only the mean of many is a prediction. A state's shares are as the DFT code divides it among the atoms, and another division would give other shares.", "zero_of_the_shifts": "The blank only adds HfO₂ to HfO₂, which should shift nothing, yet its vacuum step lies 0.26 ± 0.05 V from that of the stack with no layer, for an unknown cause. So the zero of these shifts is unsure by about that much, and those from the blank were mostly more negative than the measured ones. This layer's mean shift is negative from the blank and positive from the stack with no layer, so the calculation doesn't show which way it moves a threshold.", "threshold_shift_of_all_cells_V": {"mean": -0.183, "standard_error": 0.07, "cells": 128, "mean_from_the_stack_with_no_layer": 0.082}, "r2SCAN": {"vacuum_step_hafnia_less_silica_eV": -1.747, "slab_gap_eV": 3.848, "highest_filled_state_shares": {"O": 0.94, "Si": 0.01, "Hf": 0.02, "Sc": 0.02, "Mg": 0.0}, "lowest_empty_state_shares": {"O": 0.39, "Si": 0.0, "Hf": 0.6, "Sc": 0.0, "Mg": 0.0}, "threshold_shift_V": 0.124, "largest_force_left_eV_per_angstrom": 0.391, "dopants": {"Mg": {"effective_coordination_number": 4.01, "oxygen_bond_angstrom": 2.009, "share_of_its_oxygens_on_Si": 0.25, "share_of_its_oxygens_on_Hf": 0.75}, "Sc": {"effective_coordination_number": 4.24, "oxygen_bond_angstrom": 2.043, "share_of_its_oxygens_on_Si": 0.48, "share_of_its_oxygens_on_Hf": 0.48}}, "Si_O_Si_bridges": 42, "oxygens_on_one_Si": 12, "O_O_bonds": 0}, "structure_from_the_learned_potentials": {"cell_angstrom": [10.5, 10.5, 28.0], "elements": "O Si O Si O O O Si Si Si Si O O O O O O O Si O O O O O O O O Si Si O O O Si Si Si Si O O O O O Si O Si Si O O Si O O O Si Si Si O O Si O O O O O O O O O O Si Si O O Si O O O O Hf O Hf O Hf O O O O O O O Hf O O O O Hf O Hf Hf Hf Hf Hf O O O O O O O O Hf Hf O O O O O O O O Hf Hf O O Hf O Hf O O Hf O Hf O Hf O O Hf O Hf O Hf Hf O Hf O O O O Sc Sc O Sc O O O O O Sc O O Mg Mg O Sc Sc", "tags": "1110001101110111100011001101110100101100111100011110000000010000010000011221121111111212211212212211222212111121112221121222222221121121221211221111111111111111111", "positions_angstrom": [[9.114, 3.71, 11.144], [1.296, 0.795, 11.737], [6.206, 2.861, 9.16], [8.991, 2.382, 6.117], [5.299, 9.043, 7.017], [9.316, 6.219, 5.031], [4.601, 8.362, 11.742], [8.96, 2.112, 11.288], [4.609, 7.704, 7.6], [2.25, 4.874, 11.274], [6.687, 9.5, 17.9], [1.535, 9.79, 9.043], [9.418, 9.768, 7.379], [10.483, 1.553, 11.254], [7.069, 5.372, 9.462], [4.531, 5.031, 9.124], [2.815, 3.99, 12.528], [3.86, 3.095, 7.905], [1.38, 1.75, 6.476], [6.755, 5.609, 5.024], [1.754, 1.069, 13.213], [4.474, 7.698, 9.224], [10.026, 8.776, 5.03], [5.055, 3.831, 5.765], [8.746, 6.179, 11.95], [8.258, 1.443, 9.98], [8.08, 2.36, 7.471], [3.771, 7.503, 10.67], [9.667, 5.23, 11.088], [2.581, 4.489, 17.447], [10.437, 7.407, 7.229], [8.176, 1.802, 12.648], [5.292, 5.45, 5.697], [2.692, 6.386, 6.048], [2.476, 0.592, 9.048], [8.342, 5.941, 8.657], [5.625, 4.2, 11.349], [9.686, 5.598, 9.494], [0.071, 2.704, 6.39], [8.96, 0.892, 5.413], [2.164, 4.292, 9.742], [5.231, 8.187, 13.291], [3.503, 5.995, 11.324], [1.057, 8.888, 10.27], [9.948, 10.167, 5.881], [8.339, 5.241, 7.216], [8.464, 3.611, 5.198], [7.288, 1.734, 8.729], [0.868, 9.653, 11.725], [2.182, 7.802, 10.524], [4.839, 9.45, 14.233], [4.161, 2.634, 6.383], [5.199, 0.071, 7.531], [8.218, 5.172, 5.597], [0.951, 0.298, 5.878], [2.693, 2.35, 5.711], [10.4, 7.28, 5.598], [2.547, 5.174, 7.142], [3.906, 0.121, 8.51], [10.13, 8.417, 9.758], [8.208, 7.57, 8.498], [5.4, 6.366, 7.064], [3.919, 6.022, 5.014], [6.625, 0.3, 8.239], [1.715, 1.569, 8.04], [2.464, 1.06, 10.608], [4.995, 1.237, 6.405], [9.597, 8.398, 8.229], [3.162, 4.442, 8.469], [3.12, 7.67, 6.942], [1.366, 6.71, 5.197], [5.87, 4.34, 9.779], [7.803, 4.224, 17.867], [1.913, 9.804, 22.982], [1.914, 6.306, 22.986], [9.044, 4.436, 14.26], [4.035, 4.506, 18.882], [1.911, 2.804, 22.982], [6.738, 6.054, 17.516], [0.47, 8.137, 17.35], [3.845, 0.968, 18.764], [0.314, 6.315, 19.302], [4.529, 2.233, 14.32], [2.981, 6.332, 19.153], [1.325, 3.222, 15.379], [4.318, 4.557, 20.972], [8.341, 6.55, 18.722], [9.567, 4.562, 20.971], [3.064, 8.055, 22.557], [3.079, 9.66, 18.927], [0.143, 9.869, 19.342], [9.571, 8.054, 20.973], [5.487, 6.165, 19.332], [3.06, 1.055, 22.555], [6.839, 1.057, 21.169], [8.013, 6.344, 13.87], [0.478, 9.804, 21.452], [5.728, 6.306, 21.457], [4.174, 7.984, 18.811], [9.685, 8.07, 18.892], [9.564, 1.061, 20.97], [1.593, 4.557, 21.168], [9.604, 9.808, 22.92], [9.602, 2.809, 22.922], [0.053, 4.812, 17.144], [9.606, 6.306, 22.928], [8.234, 9.468, 18.487], [5.32, 4.55, 17.235], [0.976, 9.961, 16.538], [9.447, 4.758, 18.817], [6.843, 4.558, 21.166], [1.803, 6.206, 15.451], [10.444, 2.84, 19.137], [6.797, 7.841, 13.248], [4.314, 1.056, 20.972], [7.165, 6.306, 22.985], [4.355, 9.807, 22.93], [5.992, 8.029, 17.684], [6.385, 2.752, 17.438], [8.31, 1.057, 22.554], [7.551, 6.495, 15.849], [4.355, 6.304, 22.925], [8.314, 8.055, 22.556], [1.598, 8.056, 21.166], [3.06, 4.554, 22.556], [7.162, 2.808, 22.983], [6.845, 8.055, 21.168], [5.724, 2.807, 21.456], [7.164, 9.805, 22.983], [9.4, 0.973, 18.914], [6.827, 10.145, 16.434], [5.726, 9.805, 21.457], [7.681, 1.542, 18.315], [5.391, 2.824, 19.291], [0.475, 2.807, 21.453], [5.665, 9.984, 19.135], [8.312, 4.557, 22.556], [1.589, 1.056, 21.165], [1.389, 2.824, 17.404], [0.477, 6.307, 21.456], [9.937, 7.046, 14.266], [1.748, 6.362, 17.482], [4.32, 8.062, 20.975], [4.352, 2.806, 22.924], [3.296, 7.654, 17.036], [4.893, 1.358, 17.081], [4.766, 4.979, 12.901], [0.179, 8.782, 13.867], [4.396, 6.865, 13.832], [5.358, 0.668, 15.196], [10.188, 1.143, 17.078], [9.892, 9.966, 15.205], [2.776, 2.668, 19.022], [1.806, 9.098, 14.956], [2.252, 0.983, 17.098], [2.656, 2.585, 14.012], [0.74, 5.322, 11.636], [6.49, 4.868, 13.795], [8.489, 0.632, 15.961], [3.139, 7.641, 15.112], [7.148, 2.089, 15.544], [7.571, 3.211, 13.906], [0.257, 5.048, 15.072]]}, "structure_after_r2SCAN": {"cell_angstrom": [10.5, 10.5, 28.0], "elements": "O Si O Si O O O Si Si Si Si O O O O O O O Si O O O O O O O O Si Si O O O Si Si Si Si O O O O O Si O Si Si O O Si O O O Si Si Si O O Si O O O O O O O O O O Si Si O O Si O O O O Hf O Hf O Hf O O O O O O O Hf O O O O Hf O Hf Hf Hf Hf Hf O O O O O O O O Hf Hf O O O O O O O O Hf Hf O O Hf O Hf O O Hf O Hf O Hf O O Hf O Hf O Hf Hf O Hf O O O O Sc Sc O Sc O O O O O Sc O O Mg Mg O Sc Sc", "tags": "1110001101110111100011001101110100101100111100011110000000010000010000011221121111111212211212212211222212111121112221121222222221121121221211221111111111111111111", "positions_angstrom": [[9.002, 3.796, 11.354], [1.336, 1.02, 11.624], [6.197, 2.86, 9.155], [8.991, 2.382, 6.117], [5.299, 9.043, 7.017], [9.316, 6.219, 5.031], [4.559, 8.628, 11.56], [9.052, 2.142, 11.283], [4.609, 7.704, 7.6], [2.278, 4.949, 11.25], [6.933, 10.174, 17.486], [1.547, 9.834, 9.058], [9.418, 9.768, 7.379], [10.609, 1.82, 10.985], [7.071, 5.374, 9.46], [4.532, 5.006, 9.151], [2.853, 4.046, 12.446], [3.86, 3.095, 7.905], [1.38, 1.75, 6.476], [6.755, 5.609, 5.024], [1.695, 1.334, 13.115], [4.413, 7.697, 9.2], [10.026, 8.776, 5.03], [5.055, 3.831, 5.765], [8.764, 6.375, 11.658], [8.238, 1.514, 10.029], [8.08, 2.36, 7.471], [3.729, 7.603, 10.654], [9.688, 5.279, 11.029], [2.84, 5.122, 16.957], [10.437, 7.407, 7.229], [8.532, 1.767, 12.759], [5.292, 5.45, 5.697], [2.692, 6.386, 6.048], [2.503, 0.622, 9.038], [8.342, 5.941, 8.657], [5.701, 4.199, 11.382], [9.708, 5.462, 9.412], [0.071, 2.704, 6.39], [8.96, 0.892, 5.413], [2.145, 4.36, 9.727], [5.411, 8.528, 13.002], [3.507, 6.098, 11.319], [1.027, 8.98, 10.29], [9.948, 10.167, 5.881], [8.339, 5.241, 7.216], [8.464, 3.611, 5.198], [7.286, 1.741, 8.734], [0.848, 9.893, 11.658], [2.135, 7.908, 10.626], [5.042, 9.83, 13.934], [4.161, 2.634, 6.383], [5.199, 0.071, 7.531], [8.218, 5.172, 5.597], [0.951, 0.298, 5.878], [2.693, 2.35, 5.711], [10.4, 7.28, 5.598], [2.547, 5.174, 7.142], [3.906, 0.121, 8.51], [10.129, 8.46, 9.756], [8.208, 7.57, 8.498], [5.4, 6.366, 7.064], [3.919, 6.022, 5.014], [6.625, 0.3, 8.239], [1.715, 1.569, 8.04], [2.569, 1.155, 10.57], [4.995, 1.237, 6.405], [9.597, 8.398, 8.229], [3.162, 4.442, 8.469], [3.12, 7.67, 6.942], [1.366, 6.71, 5.197], [5.88, 4.336, 9.797], [8.035, 4.884, 17.372], [2.13, 10.457, 22.504], [2.131, 6.959, 22.508], [9.208, 4.952, 14.024], [4.262, 5.147, 18.408], [2.128, 3.457, 22.504], [6.942, 6.696, 17.097], [0.773, 8.693, 16.995], [4.109, 1.65, 18.236], [0.515, 6.938, 18.866], [4.75, 2.835, 13.992], [3.169, 6.97, 18.768], [1.482, 3.892, 14.959], [4.535, 5.21, 20.494], [8.553, 7.188, 18.285], [9.785, 5.215, 20.493], [3.281, 8.708, 22.08], [3.217, 10.327, 18.061], [0.406, 10.533, 18.809], [9.788, 8.707, 20.495], [5.686, 6.808, 18.867], [3.278, 1.708, 22.077], [7.056, 1.71, 20.691], [8.134, 6.858, 13.55], [0.695, 10.457, 20.975], [5.946, 6.959, 20.979], [4.395, 8.611, 18.333], [9.896, 8.698, 18.426], [9.782, 1.714, 20.492], [1.81, 5.21, 20.69], [9.821, 10.461, 22.443], [9.819, 3.462, 22.444], [0.302, 5.453, 16.707], [9.823, 6.959, 22.45], [8.45, 10.15, 18.138], [5.543, 5.181, 16.77], [1.348, 10.622, 16.398], [9.664, 5.404, 18.355], [7.06, 5.21, 20.688], [1.935, 6.954, 14.988], [10.657, 3.508, 18.709], [6.982, 8.324, 12.785], [4.531, 1.709, 20.494], [7.382, 6.959, 22.507], [4.572, 10.46, 22.452], [6.257, 8.697, 17.311], [6.654, 3.406, 16.921], [8.527, 1.71, 22.076], [7.739, 7.25, 15.473], [4.572, 6.957, 22.448], [8.531, 8.708, 22.078], [1.815, 8.708, 20.688], [3.278, 5.207, 22.078], [7.379, 3.461, 22.505], [7.062, 8.708, 20.69], [5.942, 3.46, 20.978], [7.381, 10.458, 22.505], [9.594, 1.631, 18.442], [7.14, 10.77, 16.002], [5.943, 10.458, 20.979], [7.867, 2.228, 17.938], [5.594, 3.466, 18.798], [0.692, 3.46, 20.975], [5.844, 10.661, 18.685], [8.529, 5.21, 22.078], [1.806, 1.708, 20.688], [1.568, 3.521, 16.971], [0.694, 6.96, 20.978], [10.063, 7.529, 13.832], [1.97, 6.96, 17.046], [4.537, 8.715, 20.497], [4.569, 3.459, 22.447], [3.707, 8.007, 16.604], [5.196, 1.948, 16.603], [4.863, 5.038, 12.952], [0.553, 9.208, 13.83], [4.687, 7.18, 13.632], [5.686, 1.212, 14.751], [10.469, 1.847, 16.662], [10.222, 10.392, 15.103], [2.982, 3.289, 18.551], [2.194, 9.754, 14.859], [2.579, 1.829, 16.384], [2.757, 2.727, 13.985], [0.738, 5.343, 11.638], [6.682, 5.315, 13.586], [8.811, 1.232, 15.298], [3.478, 8.25, 14.746], [7.383, 2.681, 15.086], [7.868, 3.738, 13.379], [0.49, 5.663, 14.557]]}, "run_times": ["melt and quench of 2 cells with the learned potential PET-MAD, 64 runs (163 atoms): 2,967 to 6,470 s each on 4 vCPUs (AMD EPYC, Intel Xeon).", "r²SCAN relaxation, 128 runs (163 atoms): 99 to 826 s each on 16 vCPUs (AMD EPYC, Intel Xeon).", "HSE06 single point, 4 runs (163 atoms): 669 to 952 s each on 16 vCPUs (Intel Xeon)."]}